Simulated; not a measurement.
{"material": "amorphous SiO₂/largely crystalline HfO₂ with an oxide layer of 75% Ca and 25% Sc", "family": "dipole layers between amorphous silica and largely crystalline hafnia", "design": {"dopant": "Ca", "codopant": "Sc", "share": 25}, "added_cations_1e14_per_cm2": {"Ca": 5.44, "Sc": 1.81}, "method": "Learned potentials made this structure. NEP89 quenched the two films, and PET-MAD relaxed them, and then, with every mass set to 25 u, melted the middle of the stack at 5000 K, held it at 3200 K for 4.5 ps, cooled it to 1400 K in 9 ps and then to 100 K, and relaxed it. r²SCAN at 500 eV (PAW, Γ point, dipole correction) then relaxed it for up to 12 steps, towards 0.12 eV/Å. Atoms tagged 0 stayed where the potentials put them, and those tagged 2 moved as one body. The undoped stacks' and crystalline oxides' values were calculated beforehand in the DFT code, with the same PAW files. A threshold shift is the vacuum step of a blank, which is the same stack with a layer of HfO₂, less this stack's.", "check_against_measurements": "This method missed its check: for six elements, differences between mean shifts were 0.32 V off, where 0.25 was allowed and predicting no change gives 0.44. That supports a large change's direction, and not its size. The other quantities are unchecked. No measured shift was compared for Ca. Measured with Sc alone, in other stacks: −0.05 V for a whole film of its oxide, with fixed charge taken out (Adachi et al., ECS Transactions 11(4), 157, 2007).", "limits": "There is no silicon channel, gate metal or fixed charge, and the layer was put at the interface by hand. The potentials have no explicit long-range electrostatics. PET-MAD's energies favour large dipoles more than r²SCAN's do, so it probably exaggerates differences between layers. The slab's free faces can set its gap. The melt's height is fixed by an assumed volume for each oxide, which the added thickness mostly repeats.", "note": "This is one small glass. Its step scatters from glass to glass by 0.6 to 1.2 V, depending on the layer, so only the mean of many is a prediction. A state's shares are as the DFT code divides it among the atoms, and another division would give other shares.", "zero_of_the_shifts": "The blank only adds HfO₂ to HfO₂, which should shift nothing, yet its vacuum step lies 0.26 ± 0.05 V from that of the stack with no layer, for an unknown cause. So the zero of these shifts is unsure by about that much, and those from the blank were mostly more negative than the measured ones.", "threshold_shift_of_all_cells_V": {"mean": -0.64, "standard_error": 0.078, "cells": 128, "mean_from_the_stack_with_no_layer": -0.376}, "r2SCAN": {"vacuum_step_hafnia_less_silica_eV": -1.864, "slab_gap_eV": 3.333, "highest_filled_state_shares": {"O": 0.94, "Si": 0.05, "Hf": 0.0, "Sc": 0.0, "Ca": 0.02}, "lowest_empty_state_shares": {"O": 0.39, "Si": 0.0, "Hf": 0.61, "Sc": 0.0, "Ca": 0.0}, "threshold_shift_V": 0.848, "largest_force_left_eV_per_angstrom": 0.098, "dopants": {"Ca": {"effective_coordination_number": 4.69, "oxygen_bond_angstrom": 2.324, "share_of_its_oxygens_on_Si": 0.56, "share_of_its_oxygens_on_Hf": 0.52}, "Sc": {"effective_coordination_number": 4.55, "oxygen_bond_angstrom": 2.071, "share_of_its_oxygens_on_Si": 0.4, "share_of_its_oxygens_on_Hf": 0.6}}, "Si_O_Si_bridges": 41, "oxygens_on_one_Si": 14, "O_O_bonds": 0}, "structure_from_the_learned_potentials": {"cell_angstrom": [10.5, 10.5, 29.0], "elements": "O Si O O O Si Si Si Si O O Si O O O O Si O O O O O O Si O Si O O O O O Si O O O O Si O O Si O O Si O Si Si O O O Si Si Si Si O Si Si O Si O O O Si Si O O O O O O O O O O Hf O O O Hf Hf Hf O O O Hf O O O O Hf Hf Hf Hf O Hf Hf O O O O O Hf Hf O O O Hf Hf Hf O O O O O O O Hf O O O O O O O Hf O O Hf Hf Hf O O Hf O O O O Hf O O O O O O Hf O O O O O Sc O O O Ca Sc Ca O Ca Ca Ca Ca", "tags": "10011101111111000001100011010111011110101011100001010001110100000111000122221112212121111111212211222121222122221112111221121212211122112211221211111111111111111", "positions_angstrom": [[1.279, 0.684, 17.442], [4.524, 10.298, 6.0], [1.972, 4.996, 6.546], [3.406, 10.391, 10.085], [1.904, 2.723, 11.253], [3.446, 5.694, 13.632], [3.104, 3.962, 7.116], [9.191, 3.824, 12.183], [6.102, 1.287, 13.189], [0.523, 8.257, 10.845], [8.994, 3.801, 13.771], [0.103, 8.793, 12.339], [4.799, 3.836, 10.78], [7.468, 0.698, 12.418], [4.598, 0.019, 7.638], [3.506, 0.895, 5.337], [0.924, 6.164, 7.012], [7.426, 4.479, 6.393], [9.435, 8.549, 8.71], [0.092, 4.554, 11.848], [9.921, 10.265, 12.116], [1.912, 10.171, 6.942], [0.801, 6.593, 8.581], [9.848, 1.529, 6.344], [9.752, 7.98, 13.431], [5.993, 4.18, 14.384], [3.828, 8.836, 5.776], [1.466, 3.154, 16.195], [4.62, 3.964, 6.449], [9.312, 2.254, 11.695], [7.077, 6.572, 9.762], [10.352, 7.477, 9.572], [3.237, 8.404, 8.295], [3.486, 7.35, 13.76], [5.761, 7.739, 11.899], [4.606, 6.319, 9.863], [2.498, 8.518, 14.366], [7.57, 10.186, 7.594], [6.368, 2.9, 13.436], [2.565, 8.672, 6.82], [1.597, 8.98, 13.067], [9.697, 3.078, 6.751], [1.483, 4.269, 15.065], [4.799, 0.886, 12.402], [5.764, 7.353, 10.32], [2.15, 1.126, 6.22], [9.974, 0.565, 7.658], [9.91, 5.659, 6.628], [6.497, 2.114, 6.98], [4.712, 4.727, 9.503], [7.138, 0.727, 6.41], [8.813, 0.747, 11.456], [8.919, 4.444, 7.099], [8.658, 4.427, 8.718], [4.135, 9.626, 8.923], [8.219, 5.428, 9.952], [5.413, 8.812, 9.614], [1.533, 3.901, 12.186], [6.092, 4.233, 8.596], [3.328, 9.896, 14.552], [2.488, 2.455, 7.116], [8.942, 10.105, 8.476], [6.124, 3.7, 7.052], [1.508, 7.546, 6.338], [8.492, 1.073, 5.565], [8.015, 4.532, 11.297], [8.604, 0.299, 9.925], [9.451, 6.396, 10.294], [3.309, 4.565, 8.582], [6.03, 0.002, 5.464], [0.724, 1.404, 5.487], [2.548, 5.207, 12.401], [3.621, 2.689, 21.845], [5.371, 3.806, 22.126], [0.125, 5.216, 21.644], [5.365, 5.176, 23.595], [3.768, 9.432, 17.701], [7.137, 10.442, 19.517], [7.22, 5.16, 19.552], [7.124, 1.222, 23.236], [7.122, 10.466, 21.654], [0.216, 3.102, 18.666], [1.87, 10.426, 23.608], [5.138, 2.837, 17.558], [7.119, 7.94, 21.837], [5.392, 9.171, 19.932], [3.909, 1.473, 16.747], [7.17, 9.225, 17.898], [1.99, 8.134, 18.001], [3.754, 0.014, 19.491], [0.033, 5.082, 19.478], [1.96, 2.408, 18.024], [3.61, 5.216, 21.645], [8.948, 5.026, 15.629], [8.875, 3.804, 22.129], [8.868, 5.179, 23.596], [2.074, 9.167, 19.756], [3.56, 3.895, 18.053], [8.877, 10.427, 23.606], [5.372, 10.427, 23.609], [5.369, 9.057, 22.136], [3.45, 5.286, 19.514], [3.618, 10.465, 21.652], [1.706, 8.158, 15.729], [0.124, 2.689, 21.847], [3.615, 6.468, 23.23], [1.872, 3.807, 22.133], [8.82, 2.916, 18.065], [0.123, 10.467, 21.648], [0.118, 7.941, 21.84], [5.375, 2.369, 23.656], [1.864, 7.62, 23.659], [8.782, 3.9, 20.048], [6.76, 6.659, 18.317], [9.275, 5.055, 17.701], [3.623, 1.22, 23.236], [5.302, 4.534, 19.995], [10.495, 8.546, 17.775], [7.124, 5.302, 14.75], [1.874, 2.369, 23.663], [5.37, 7.617, 23.658], [8.968, 6.478, 19.763], [5.5, 1.173, 18.938], [7.117, 6.47, 23.225], [1.45, 6.371, 18.809], [7.114, 5.215, 21.64], [5.416, 8.089, 17.843], [8.87, 9.057, 22.132], [0.124, 1.218, 23.236], [6.233, 0.625, 14.687], [3.835, 6.92, 18.376], [8.669, 7.762, 18.244], [7.126, 2.69, 21.842], [8.865, 7.619, 23.657], [6.924, 3.632, 18.202], [1.873, 4.196, 20.078], [1.868, 9.057, 22.133], [3.617, 7.94, 21.846], [0.323, 5.375, 15.162], [2.582, 1.513, 19.678], [1.868, 5.177, 23.606], [8.873, 2.37, 23.663], [8.738, 9.176, 19.948], [0.118, 6.471, 23.23], [5.439, 8.371, 15.901], [10.03, 10.421, 15.134], [8.556, 1.108, 18.784], [4.992, 5.232, 13.594], [8.734, 3.019, 16.132], [10.086, 8.512, 15.396], [5.451, 3.587, 15.769], [1.428, 3.288, 13.749], [2.862, 5.13, 15.029], [4.043, 9.347, 11.941], [4.754, 10.348, 15.836], [1.506, 1.002, 15.225], [8.702, 7.217, 16.174], [3.77, 1.996, 10.677], [6.408, 7.324, 14.023], [0.096, 0.031, 19.299], [8.642, 1.535, 14.51]]}, "structure_after_r2SCAN": {"cell_angstrom": [10.5, 10.5, 29.0], "elements": "O Si O O O Si Si Si Si O O Si O O O O Si O O O O O O Si O Si O O O O O Si O O O O Si O O Si O O Si O Si Si O O O Si Si Si Si O Si Si O Si O O O Si Si O O O O O O O O O O Hf O O O Hf Hf Hf O O O Hf O O O O Hf Hf Hf Hf O Hf Hf O O O O O Hf Hf O O O Hf Hf Hf O O O O O O O Hf O O O O O O O Hf O O Hf Hf Hf O O Hf O O O O Hf O O O O O O Hf O O O O O Sc O O O Ca Sc Ca O Ca Ca Ca Ca", "tags": "10011101111111000001100011010111011110101011100001010001110100000111000122221112212121111111212211222121222122221112111221121212211122112211221211111111111111111", "positions_angstrom": [[1.24, 0.385, 17.077], [4.524, 10.298, 6.0], [1.972, 4.996, 6.546], [3.417, 10.318, 10.132], [1.734, 2.632, 10.906], [3.438, 5.496, 13.314], [3.104, 3.962, 7.116], [9.098, 3.809, 12.051], [6.035, 1.221, 13.151], [0.448, 8.256, 10.877], [8.966, 3.862, 13.63], [-0.148, 8.699, 12.33], [4.783, 3.718, 10.738], [7.32, 0.572, 12.294], [4.598, 0.019, 7.638], [3.506, 0.895, 5.337], [0.924, 6.164, 7.012], [7.426, 4.479, 6.393], [9.435, 8.549, 8.71], [-0.007, 4.482, 11.609], [9.798, 10.246, 12.173], [1.912, 10.171, 6.942], [0.801, 6.593, 8.581], [9.848, 1.529, 6.344], [9.339, 7.85, 13.253], [5.923, 4.058, 14.312], [3.828, 8.836, 5.776], [1.842, 2.704, 15.776], [4.62, 3.964, 6.449], [9.156, 2.211, 11.664], [7.096, 6.599, 9.554], [10.335, 7.47, 9.562], [3.237, 8.404, 8.295], [3.359, 7.163, 13.367], [5.998, 7.677, 11.846], [4.658, 6.256, 9.95], [2.482, 8.242, 14.202], [7.57, 10.186, 7.594], [6.428, 2.788, 13.391], [2.565, 8.672, 6.82], [1.204, 8.767, 13.315], [9.697, 3.078, 6.751], [1.557, 3.966, 14.841], [4.671, 0.885, 12.448], [5.835, 7.316, 10.274], [2.15, 1.126, 6.22], [9.974, 0.565, 7.658], [9.91, 5.659, 6.628], [6.497, 2.114, 6.98], [4.712, 4.675, 9.511], [7.138, 0.727, 6.41], [8.705, 0.7, 11.42], [8.919, 4.444, 7.099], [8.658, 4.427, 8.718], [4.135, 9.626, 8.923], [8.192, 5.451, 9.892], [5.4, 8.788, 9.634], [1.423, 3.783, 11.897], [6.092, 4.233, 8.596], [3.329, 9.621, 14.315], [2.488, 2.455, 7.116], [8.942, 10.105, 8.476], [6.124, 3.7, 7.052], [1.508, 7.546, 6.338], [8.492, 1.073, 5.565], [7.908, 4.565, 11.228], [8.563, 0.259, 9.905], [9.411, 6.414, 10.29], [3.309, 4.565, 8.582], [6.03, 0.002, 5.464], [0.724, 1.404, 5.487], [2.517, 5.017, 12.094], [3.749, 2.207, 21.547], [5.499, 3.324, 21.828], [0.253, 4.734, 21.346], [5.493, 4.695, 23.297], [3.862, 9.052, 17.452], [7.268, 10.042, 19.245], [7.39, 4.737, 19.236], [7.252, 0.741, 22.937], [7.25, 9.984, 21.356], [0.381, 3.032, 18.065], [1.998, 9.944, 23.309], [5.237, 2.587, 17.475], [7.247, 7.458, 21.538], [5.503, 8.753, 19.622], [4.037, 1.086, 16.844], [7.302, 8.836, 17.642], [2.154, 7.694, 17.776], [3.882, -0.305, 19.206], [0.141, 4.732, 19.237], [2.076, 2.025, 17.699], [3.738, 4.735, 21.346], [8.933, 4.774, 15.488], [9.003, 3.322, 21.831], [8.996, 4.697, 23.298], [2.218, 8.733, 19.5], [3.57, 3.58, 17.78], [9.005, 9.945, 23.308], [5.5, 9.945, 23.311], [5.497, 8.575, 21.838], [3.511, 4.897, 19.249], [3.746, 9.983, 21.354], [1.859, 7.8, 15.618], [0.252, 2.208, 21.548], [3.743, 5.986, 22.932], [2.0, 3.325, 21.834], [8.997, 2.474, 17.818], [0.251, 9.985, 21.35], [0.246, 7.459, 21.541], [5.503, 1.888, 23.357], [1.992, 7.138, 23.361], [8.964, 3.426, 19.759], [6.831, 6.297, 18.136], [9.12, 4.855, 17.587], [3.751, 0.738, 22.937], [5.411, 4.015, 19.597], [10.608, 8.082, 17.543], [7.034, 5.152, 14.759], [2.002, 1.887, 23.365], [5.498, 7.135, 23.359], [9.073, 6.09, 19.64], [5.648, 0.839, 18.872], [7.245, 5.988, 22.927], [1.617, 5.973, 18.663], [7.242, 4.734, 21.342], [5.53, 7.728, 17.577], [8.998, 8.576, 21.834], [0.252, 0.736, 22.938], [6.227, 0.473, 14.604], [3.959, 6.514, 18.072], [8.764, 7.329, 18.047], [7.254, 2.209, 21.544], [8.993, 7.138, 23.358], [7.116, 3.18, 17.919], [1.971, 3.725, 19.806], [1.996, 8.576, 21.835], [3.745, 7.458, 21.547], [0.387, 4.972, 15.289], [2.476, 1.007, 19.386], [1.996, 4.696, 23.308], [9.001, 1.888, 23.364], [8.859, 8.74, 19.679], [0.246, 5.99, 22.931], [5.57, 8.156, 15.64], [9.887, 10.114, 15.076], [8.742, 0.686, 18.545], [4.966, 5.005, 13.373], [8.876, 2.725, 15.9], [10.183, 8.247, 15.277], [5.359, 3.37, 15.66], [1.309, 3.151, 13.44], [2.839, 4.954, 14.713], [4.301, 9.248, 11.903], [4.761, 10.034, 15.656], [1.393, 0.662, 14.864], [8.749, 6.946, 15.902], [3.683, 1.931, 10.64], [7.046, 7.287, 13.877], [0.268, -0.435, 19.016], [8.588, 1.241, 14.356]]}, "run_times": ["melt and quench of 2 cells with the learned potential PET-MAD, 64 runs (161 atoms): 2,062 to 7,058 s each on 4 vCPUs (AMD EPYC, Intel Xeon).", "r²SCAN relaxation, 128 runs (161 atoms): 92 to 856 s each on 16 vCPUs (AMD EPYC, Intel Xeon).", "HSE06 single point, 4 runs (161 atoms): 427 to 442 s each on 16 vCPUs (AMD EPYC)."]}